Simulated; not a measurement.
{"formula": "Ca3PbCl8", "space_group": "R-3m", "property": "electric field gradients and quadrupole couplings", "method": {"name": "r²SCAN+rVV10", "program": "dft", "known_error": "In our tests on 74 crystals, 83 quadrupole couplings of various elements lay typically 10% from the measured ones, and within 25% four times in five, though small ones can be far off."}, "notes": ["The gradients are for atoms at rest. Vzz is the tensor's principal value of largest size. A coupling is the size of eQVzz/h, for the isotope's tabulated quadrupole moment Q (Stone, IAEA, INDC(NDS)-0833, 2021). A site's number counts its element's sites in the structure's order.", "Spin–orbit coupling is left out, which can move the gradients at and beside Pb. In our tests it moved some heavy elements' by next to nothing, and Bi's in Bi₂Se₃ by over half.", "We haven't compared a gradient at Pb with measurement, so the known error doesn't cover it.", "The remaining notes are on the crystal's structure and ground state.", "Without spin–orbit coupling, the gap in r²SCAN+rVV10 of a halide of Tl or Pb is typically about 10% too narrow.", "With spin–orbit coupling a gap in r²SCAN+rVV10 is usually too narrow, so it needn't be nearer the real one than the gap without."], "caution": "Some of these results are doubtful; see the notes after them.", "structure": {"cell": {"a": 8.379, "c": 16.567}, "sites": [["Ca", "9d", 0.5, 0, 0.5], ["Pb", "3b", 0, 0, 0.5], ["Cl", "6c", 0, 0, 0.2498], ["Cl", "18h", 0.1592, 0.8408, 0.0831]], "relaxed_in": "r²SCAN+rVV10", "starting_structure": "a calculated one from the Alexandria database"}, "values": {"sites": {"Ca": {"Vzz_1e21_V_per_m2": 1.73, "asymmetry": 0.16, "isotope": "43Ca", "quadrupole_coupling_size_MHz": 1.71, "highest_NQR_line_MHz": 0.365}, "Pb": {"Vzz_1e21_V_per_m2": 12.6, "asymmetry": 0.0}, "Cl1": {"Vzz_1e21_V_per_m2": -2.3, "asymmetry": 0.0, "Vzz_axis": "along c", "isotope": "35Cl", "quadrupole_coupling_size_MHz": 4.55, "highest_NQR_line_MHz": 2.28}, "Cl2": {"Vzz_1e21_V_per_m2": -2.66, "asymmetry": 0.9, "Vzz_axis": "at 53° to its shortest bond (to Ca)", "isotope": "35Cl", "quadrupole_coupling_size_MHz": 5.26, "highest_NQR_line_MHz": 2.97}}}, "ground_state": {"method": "r²SCAN+rVV10", "program": "dft", "energy_above_hull_meV_per_atom": 44, "magnetic_order": "none"}, "notes_on_the_results": {"notes": ["By Löwdin's projections, Cl1's p orbital along the axis of Vzz holds 1.87 electrons, and the two across it 1.84 each on average; Cl2's p orbital along the axis of Vzz holds 1.87 electrons, and the two across it 1.82 each on average. These counts move charge from anions to cations, so they compare only between sites with like neighbours, and to about 0.03 electron. In our tests an imbalance of under 0.2 electron followed the gradient poorly.", "Where the asymmetry is near 1, Vzz's sign and axis say little."]}, "run_times": {"this_property": ["r²SCAN+rVV10 single point with electric field gradients (12 atoms, 5×5×5 k-mesh): 19 s on 4 vCPUs (Intel Xeon).", "r²SCAN+rVV10 single point (12 atoms, 5×5×5 k-mesh): 25 s on 4 vCPUs (Intel Xeon).", "Together these used 2.9 vCPU-minutes."]}}